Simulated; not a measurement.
{"material": "amorphous SiO₂/largely crystalline HfO₂ with an oxide layer of 75% W and 25% Nb", "family": "dipole layers between amorphous silica and largely crystalline hafnia", "design": {"dopant": "W", "codopant": "Nb", "share": 25}, "added_cations_1e14_per_cm2": {"Nb": 1.81, "W": 5.44}, "method": "Learned potentials made this structure. NEP89 quenched the two films, and PET-MAD relaxed them, and then, with every mass set to 25 u, melted the middle of the stack at 5000 K, held it at 3200 K for 4.5 ps, cooled it to 1400 K in 9 ps and then to 100 K, and relaxed it. r²SCAN at 500 eV (PAW, Γ point, dipole correction) then relaxed it for up to 12 steps, towards 0.12 eV/Å. Atoms tagged 0 stayed where the potentials put them, and those tagged 2 moved as one body. The undoped stacks' and crystalline oxides' values were calculated beforehand in the DFT code, with the same PAW files. A threshold shift is the vacuum step of a blank, which is the same stack with a layer of HfO₂, less this stack's.", "check_against_measurements": "This method missed its check: for six elements, differences between mean shifts were 0.32 V off, where 0.25 was allowed and predicting no change gives 0.44. That supports a large change's direction, and not its size. The other quantities are unchecked. No measured shift was compared for Nb. No measured shift was compared for W.", "limits": "There is no silicon channel, gate metal or fixed charge, and the layer was put at the interface by hand. The potentials have no explicit long-range electrostatics. PET-MAD's energies favour large dipoles more than r²SCAN's do, so it probably exaggerates differences between layers. The slab's free faces can set its gap. The melt's height is fixed by an assumed volume for each oxide, which the added thickness mostly repeats.", "note": "This is one small glass. Its step scatters from glass to glass by 0.6 to 1.2 V, depending on the layer, so only the mean of many is a prediction. A state's shares are as the DFT code divides it among the atoms, and another division would give other shares.", "zero_of_the_shifts": "The blank only adds HfO₂ to HfO₂, which should shift nothing, yet its vacuum step lies 0.26 ± 0.05 V from that of the stack with no layer, for an unknown cause. So the zero of these shifts is unsure by about that much, and those from the blank were mostly more negative than the measured ones. This layer's mean shift is negative from the blank and positive from the stack with no layer, so the calculation doesn't show which way it moves a threshold.", "threshold_shift_of_all_cells_V": {"mean": -0.154, "standard_error": 0.077, "cells": 127, "mean_from_the_stack_with_no_layer": 0.11}, "r2SCAN": {"vacuum_step_hafnia_less_silica_eV": 0.694, "slab_gap_eV": 2.763, "highest_filled_state_shares": {"O": 0.95, "Si": 0.0, "Hf": 0.05, "Nb": 0.0, "W": 0.0}, "lowest_empty_state_shares": {"O": 0.39, "Si": 0.03, "Hf": 0.0, "Nb": 0.0, "W": 0.57}, "threshold_shift_V": -1.71, "largest_force_left_eV_per_angstrom": 0.098, "dopants": {"Nb": {"effective_coordination_number": 5.63, "oxygen_bond_angstrom": 1.977, "share_of_its_oxygens_on_Si": 0.0, "share_of_its_oxygens_on_Hf": 1.0}, "W": {"effective_coordination_number": 4.42, "oxygen_bond_angstrom": 1.828, "share_of_its_oxygens_on_Si": 0.24, "share_of_its_oxygens_on_Hf": 0.4}}, "Si_O_Si_bridges": 44, "oxygens_on_one_Si": 7, "O_O_bonds": 0}, "structure_from_the_learned_potentials": {"cell_angstrom": [10.5, 10.5, 31.0], "elements": "O Si O O O Si Si Si Si O O Si O O O O Si O O O O O O Si O Si O O O O O Si O O O O Si O O Si O O Si O Si Si O O O Si Si Si Si O Si Si O Si O O O Si Si O O O O O O O O O O Hf O O O Hf Hf Hf O O O Hf O O O O Hf Hf Hf Hf O Hf Hf O O O O O Hf Hf O O O Hf Hf Hf O O O O O O O Hf O O O O O O O Hf O O Hf Hf Hf O O Hf O O O O Hf O O O O O O Hf O Nb O O O Nb O W O O O O W W O O O O O O O O W W O O O O W O O", "tags": "1001110111111100000110001101011101111010101110000101000111010000011100012222111221212111111121221122212122212222111211122112121221112211221122121111111111111111111111111111111", "positions_angstrom": [[5.286, 9.576, 12.746], [4.524, 10.298, 6.102], [1.972, 4.996, 6.648], [3.124, 0.232, 9.77], [4.013, 7.263, 11.821], [2.129, 3.036, 12.067], [3.104, 3.962, 7.219], [10.158, 6.624, 12.537], [6.534, 10.441, 13.309], [1.066, 8.641, 10.334], [8.594, 6.604, 13.01], [1.167, 9.089, 11.894], [2.714, 4.572, 12.115], [7.203, 2.946, 10.668], [4.598, 0.019, 7.74], [3.506, 0.895, 5.439], [0.924, 6.164, 7.114], [7.426, 4.479, 6.496], [9.435, 8.549, 8.812], [0.288, 5.367, 13.315], [6.478, 1.55, 12.941], [1.912, 10.171, 7.044], [0.801, 6.593, 8.683], [9.848, 1.529, 6.447], [0.608, 7.905, 12.874], [7.456, 5.581, 12.503], [3.828, 8.836, 5.878], [8.953, 1.81, 12.166], [4.62, 3.964, 6.552], [0.966, 2.915, 13.16], [4.923, 4.865, 10.919], [0.021, 7.61, 9.661], [3.237, 8.404, 8.397], [5.752, 4.927, 16.101], [0.258, 7.275, 20.139], [1.791, 2.607, 10.479], [3.167, 1.671, 10.452], [7.57, 10.186, 7.696], [7.689, 4.028, 12.979], [2.565, 8.672, 6.923], [0.118, 10.321, 12.07], [9.697, 3.078, 6.853], [7.543, 2.589, 12.255], [7.96, 9.956, 12.64], [4.224, 8.859, 11.775], [2.15, 1.126, 6.322], [9.974, 0.565, 7.76], [9.91, 5.659, 6.73], [6.497, 2.114, 7.083], [4.518, 4.067, 9.648], [7.138, 0.727, 6.512], [9.096, 0.256, 11.73], [8.919, 4.444, 7.201], [8.658, 4.427, 8.82], [4.135, 9.626, 9.025], [7.444, 4.313, 9.862], [4.951, 9.096, 10.29], [0.686, 4.098, 14.281], [6.092, 4.233, 8.698], [2.733, 9.445, 12.145], [2.488, 2.455, 7.218], [8.942, 10.105, 8.578], [6.124, 3.7, 7.154], [1.508, 7.546, 6.44], [8.492, 1.073, 5.667], [7.499, 5.557, 10.848], [8.762, 0.128, 10.126], [10.016, 6.662, 10.891], [3.309, 4.565, 8.684], [6.03, 0.002, 5.566], [0.724, 1.404, 5.59], [4.403, 2.467, 9.717], [3.643, 2.744, 23.743], [5.393, 3.861, 24.024], [0.146, 5.271, 23.542], [5.386, 5.232, 25.493], [0.234, 4.534, 19.69], [7.078, 0.351, 21.455], [7.198, 5.661, 21.439], [7.146, 1.278, 25.134], [7.144, 0.022, 23.552], [5.397, 9.369, 21.862], [1.892, 10.482, 25.506], [5.251, 2.948, 20.146], [7.14, 7.995, 23.735], [3.596, 4.274, 19.949], [1.967, 6.7, 21.733], [0.154, 9.786, 19.79], [5.478, 8.199, 20.095], [3.61, 0.338, 21.38], [0.173, 5.627, 21.405], [1.864, 3.011, 20.173], [3.631, 5.272, 23.542], [10.185, 4.357, 17.437], [8.897, 3.86, 24.027], [8.89, 5.235, 25.494], [1.861, 9.383, 21.835], [5.418, 6.711, 21.587], [8.898, 10.482, 25.504], [5.394, 10.483, 25.507], [5.391, 9.113, 24.034], [1.934, 7.393, 16.617], [3.64, 0.02, 23.55], [3.595, 7.06, 19.947], [0.146, 2.745, 23.745], [3.637, 6.523, 25.128], [1.894, 3.862, 24.031], [0.109, 0.436, 21.458], [0.145, 0.023, 23.546], [0.139, 7.997, 23.738], [5.397, 2.425, 25.553], [1.886, 7.675, 25.557], [8.833, 1.435, 21.698], [1.822, 4.162, 21.869], [7.261, 7.141, 20.005], [3.644, 1.276, 25.134], [8.294, 5.285, 17.39], [8.945, 6.691, 21.718], [8.953, 9.434, 21.892], [1.896, 2.425, 25.561], [5.391, 7.673, 25.556], [5.64, 8.961, 17.721], [1.82, 8.241, 18.338], [7.138, 6.526, 25.123], [8.922, 4.141, 21.787], [7.136, 5.271, 23.538], [3.701, 5.585, 21.44], [8.891, 9.113, 24.03], [0.145, 1.274, 25.134], [3.428, 5.964, 16.728], [5.78, 3.301, 18.168], [8.901, 8.255, 20.226], [7.147, 2.746, 23.74], [8.887, 7.675, 25.554], [3.795, 3.159, 16.545], [1.915, 1.456, 21.628], [1.889, 9.113, 24.031], [3.639, 7.996, 23.743], [3.565, 1.795, 19.727], [5.294, 1.432, 21.605], [1.89, 5.233, 25.504], [8.894, 2.426, 25.56], [9.641, 0.517, 17.243], [0.139, 6.527, 25.127], [3.34, 1.884, 12.088], [8.767, 2.893, 20.172], [6.31, 10.171, 14.94], [2.14, 4.359, 14.967], [7.137, 9.579, 19.956], [2.043, 8.13, 20.294], [5.644, 6.228, 18.449], [5.027, 9.719, 16.287], [7.116, 1.913, 20.037], [0.662, 8.936, 16.157], [1.729, 1.526, 15.578], [3.645, 9.471, 19.946], [0.018, 9.651, 17.739], [4.207, 5.602, 12.721], [6.033, 6.116, 12.98], [10.189, 3.788, 15.489], [9.229, 8.466, 18.16], [3.491, 6.35, 14.171], [8.969, 2.993, 18.348], [4.625, 4.142, 13.857], [7.234, 4.454, 19.819], [4.229, 0.71, 16.842], [6.558, 4.905, 17.802], [2.47, 1.7, 17.083], [0.622, 6.044, 16.945], [1.515, 3.054, 17.926], [5.411, 4.157, 21.846], [3.71, 8.687, 15.769], [3.903, 4.655, 15.586], [1.764, 0.325, 17.977], [0.052, 2.013, 20.123]]}, "structure_after_r2SCAN": {"cell_angstrom": [10.5, 10.5, 31.0], "elements": "O Si O O O Si Si Si Si O O Si O O O O Si O O O O O O Si O Si O O O O O Si O O O O Si O O Si O O Si O Si Si O O O Si Si Si Si O Si Si O Si O O O Si Si O O O O O O O O O O Hf O O O Hf Hf Hf O O O Hf O O O O Hf Hf Hf Hf O Hf Hf O O O O O Hf Hf O O O Hf Hf Hf O O O O O O O Hf O O O O O O O Hf O O Hf Hf Hf O O Hf O O O O Hf O O O O O O Hf O Nb O O O Nb O W O O O O W W O O O O O O O O W W O O O O W O O", "tags": "1001110111111100000110001101011101111010101110000101000111010000011100012222111221212111111121221122212122212222111211122112121221112211221122121111111111111111111111111111111", "positions_angstrom": [[5.333, 9.591, 12.715], [4.524, 10.298, 6.102], [1.972, 4.996, 6.648], [3.097, 0.232, 9.72], [4.007, 7.308, 11.697], [2.124, 3.107, 11.918], [3.104, 3.962, 7.219], [10.184, 6.68, 12.537], [6.61, 10.45, 13.228], [1.088, 8.667, 10.314], [8.625, 6.612, 13.015], [1.194, 9.154, 11.867], [2.715, 4.637, 11.915], [7.205, 2.965, 10.644], [4.598, 0.019, 7.74], [3.506, 0.895, 5.439], [0.924, 6.164, 7.114], [7.426, 4.479, 6.496], [9.435, 8.549, 8.812], [0.399, 5.457, 13.264], [6.494, 1.553, 12.873], [1.912, 10.171, 7.044], [0.801, 6.593, 8.683], [9.848, 1.529, 6.447], [0.592, 8.0, 12.848], [7.458, 5.633, 12.488], [3.828, 8.836, 5.878], [8.968, 1.868, 12.132], [4.62, 3.964, 6.552], [0.946, 2.992, 12.976], [4.997, 4.885, 10.855], [0.038, 7.63, 9.664], [3.237, 8.404, 8.397], [5.89, 5.004, 15.764], [0.458, 7.44, 19.795], [1.795, 2.626, 10.34], [3.156, 1.683, 10.371], [7.57, 10.186, 7.696], [7.648, 4.069, 12.953], [2.565, 8.672, 6.923], [0.175, 10.414, 11.988], [9.697, 3.078, 6.853], [7.547, 2.625, 12.236], [8.018, 9.975, 12.545], [4.252, 8.892, 11.752], [2.15, 1.126, 6.322], [9.974, 0.565, 7.76], [9.91, 5.659, 6.73], [6.497, 2.114, 7.083], [4.533, 4.064, 9.626], [7.138, 0.727, 6.512], [9.142, 0.324, 11.686], [8.919, 4.444, 7.201], [8.658, 4.427, 8.82], [4.135, 9.626, 9.025], [7.442, 4.341, 9.865], [4.994, 9.166, 10.272], [0.798, 4.135, 14.159], [6.092, 4.233, 8.698], [2.765, 9.491, 12.12], [2.488, 2.455, 7.218], [8.942, 10.105, 8.578], [6.124, 3.7, 7.154], [1.508, 7.546, 6.44], [8.492, 1.073, 5.667], [7.544, 5.593, 10.828], [8.779, 0.18, 10.091], [10.03, 6.704, 10.892], [3.309, 4.565, 8.684], [6.03, 0.002, 5.566], [0.724, 1.404, 5.59], [4.416, 2.462, 9.646], [3.835, 2.907, 23.361], [5.585, 4.024, 23.642], [0.338, 5.434, 23.16], [5.578, 5.394, 25.111], [0.424, 4.703, 19.326], [7.262, 0.497, 21.088], [7.389, 5.809, 21.066], [7.338, 1.441, 24.752], [7.335, 0.184, 23.17], [5.577, 9.537, 21.488], [2.084, 10.644, 25.124], [5.425, 3.06, 19.761], [7.332, 8.158, 23.353], [3.786, 4.379, 19.592], [2.192, 6.852, 21.358], [0.135, 9.962, 19.367], [5.68, 8.332, 19.78], [3.778, 0.46, 20.992], [0.368, 5.805, 21.05], [2.045, 3.154, 19.829], [3.823, 5.434, 23.161], [10.356, 4.511, 17.19], [9.088, 4.022, 23.645], [9.082, 5.397, 25.112], [2.019, 9.533, 21.406], [5.612, 6.857, 21.259], [9.09, 10.645, 25.122], [5.585, 10.645, 25.125], [5.582, 9.275, 23.652], [2.113, 7.472, 16.222], [3.832, 0.183, 23.168], [3.823, 7.158, 19.566], [0.337, 2.907, 23.363], [3.828, 6.686, 24.746], [2.085, 4.025, 23.649], [0.28, 0.566, 21.07], [0.337, 0.185, 23.164], [0.331, 8.159, 23.356], [5.589, 2.587, 25.172], [2.077, 7.838, 25.176], [9.017, 1.592, 21.343], [2.007, 4.33, 21.496], [7.434, 7.269, 19.628], [3.836, 1.438, 24.752], [8.497, 5.456, 17.027], [9.129, 6.852, 21.343], [9.138, 9.592, 21.521], [2.088, 2.587, 25.179], [5.583, 7.835, 25.174], [5.823, 8.9, 17.541], [2.0, 8.296, 17.96], [7.33, 6.688, 24.741], [9.119, 4.304, 21.41], [7.328, 5.433, 23.156], [3.912, 5.708, 21.07], [9.083, 9.275, 23.648], [0.337, 1.436, 24.752], [3.533, 5.935, 16.627], [6.028, 3.362, 17.813], [9.084, 8.4, 19.85], [7.339, 2.908, 23.358], [9.078, 7.837, 25.173], [4.028, 3.174, 16.391], [2.113, 1.602, 21.244], [2.081, 9.275, 23.649], [3.83, 8.158, 23.362], [3.709, 1.9, 19.251], [5.437, 1.574, 21.197], [2.082, 5.395, 25.122], [9.086, 2.588, 25.179], [9.701, 0.533, 16.75], [0.331, 6.689, 24.746], [3.325, 1.946, 11.99], [8.947, 3.023, 19.844], [6.508, 10.176, 14.848], [2.28, 4.307, 14.798], [7.333, 9.723, 19.598], [2.28, 8.23, 19.9], [5.826, 6.239, 18.11], [5.209, 9.713, 16.14], [7.298, 2.047, 19.698], [0.865, 9.024, 15.782], [2.053, 1.575, 15.356], [3.832, 9.584, 19.56], [0.126, 9.736, 17.331], [4.214, 5.635, 12.618], [6.034, 6.228, 12.887], [10.283, 3.772, 15.319], [9.384, 8.499, 17.748], [3.492, 6.396, 14.066], [9.121, 3.111, 18.011], [4.672, 4.175, 13.635], [7.451, 4.589, 19.442], [4.4, 0.682, 16.701], [6.793, 4.973, 17.465], [2.66, 1.736, 16.926], [0.781, 6.143, 16.478], [1.687, 3.148, 17.628], [5.624, 4.302, 21.446], [3.936, 8.696, 15.505], [4.037, 4.679, 15.471], [1.821, 0.38, 17.721], [0.236, 2.169, 19.781]]}, "run_times": ["melt and quench of 2 cells with the learned potential PET-MAD, 64 runs (175 atoms): 2,221 to 6,387 s each on 4 vCPUs (AMD EPYC, Intel Xeon).", "r²SCAN relaxation, 128 runs (175 atoms): 112 to 1,471 s each on 16 vCPUs (AMD EPYC, Intel Xeon).", "HSE06 single point, 4 runs (175 atoms): 628 to 1,194 s each on 16 vCPUs (AMD EPYC, Intel Xeon)."]}